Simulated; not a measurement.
{"formula": "Ta2Au", "space_group": "Fmmm", "property": "optical response and colour of a metal", "method": {"name": "r²SCAN", "program": "dft", "known_error": "In our tests on 21 metals, its reflectance near 633 nm missed the measured one by 4 percentage points in the median, but by 19 to 28 in copper, TiN and AuAl₂, and in an earlier test by 38 in VN."}, "notes": ["The spectrum is that of independent particles, without local fields or spin–orbit coupling. The free electrons' damping isn't calculated, but taken as 0.1 eV. The transitions between bands are smeared by 0.1 eV, and their lifetimes, which would smooth peaks and dips, are left out.", "A reflectance is a flat surface's at normal incidence, and the colour is that of its mirror reflection in daylight. They and ε are means over polarisations. The film is free-standing and has that mean ε, and the sunlight is AM1.5G. The sphere is far smaller than the wavelength, and a value for a range is a mean over photon energy.", "r²SCAN puts the filled d bands of Au too high, so any transitions from them begin too low, in a true metal by some tenths of an eV.", "The lowest plasmon is taken as the first energy at which ε₁ rises through zero with an ε₂ under 2, or under 5 if that zero is sharp. The strongest peak of energy loss can lie far higher. Over 8 eV ε₁ often grazes zero, so the plasmon can be many eV wide, and another zero could have counted. Its energy hasn't been tested against measurement."], "values": {"unscreened_plasma_energy_of_free_electrons_eV": 5.82, "least_unscreened_plasma_energy_over_polarisations_eV": 4.62, "polarisation_of_plasmon_and_onset": "along b", "lowest_plasmon_eV": 16.32, "interband_onset_eV": null, "reflectance_percent": {"450 nm": 51, "550 nm": 55, "633 nm": 58, "650 nm": 59}, "permittivity_at_633_nm": {"ε1": -2.1, "ε2": 24}, "interband_ε2": {"0.5 eV": 43, "0.75 eV": 35, "1 eV": 34, "1.25 eV": 35, "1.5 eV": 30, "2 eV": 23, "3 eV": 17, "5 eV": 13}, "plasmonic_quality_−ε1/ε2_at_633_nm": 0.09, "colour_CIELAB": {"L*": 79, "a*": 1, "b*": 4, "C*": 4}, "sunlight_absorbed_by_an_opaque_piece_percent": 38, "daylight_through_a_10_nm_film_percent": 21, "width_of_hyperbolic_range_eV": 0.0, "absorption_of_a_small_sphere_in_water_um2_per_um3": {"400 to 700 nm": 14, "700 to 1350 nm": 4.1}, "mean_interband_ε2_from_800_to_2500_nm": 35}, "structure": {"cell": {"a": 3.657, "b": 4.302, "c": 13.393}, "sites": [["Ta", "8i", 0, 0, 0.3333], ["Au", "4a", 0, 0, 0]], "relaxed_in": "r²SCAN", "starting_structure": "a calculated one from the Open Quantum Materials Database"}, "ground_state": {"method": "r²SCAN", "program": "dft", "energy_above_hull_meV_per_atom": 32, "magnetic_order": "none"}, "notes_on_the_results": {"notes": ["The free electrons' plasma energy is 5.82 eV (6.3 along a, 6.4 along b and 4.6 along c). The plasmon is given for light polarised along b, where the crystal conducts best. That polarisation's ε₁ first rises through zero at 2.56 eV, but with an ε₂ of 17 that is too damped to count as a plasmon. The lowest zero that is sharp, or has little loss, is the plasmon at 16.32 eV.", "Up to 8 eV, the mean ε₂ of the transitions between bands has a local peak of 14 at 4.8 eV. For light polarised along b, the ε₂ of the transitions between bands is already over 1 at 0.3 eV, the lowest energy that is looked at, so no onset is given. A clear window, in which it stays under 1 just above the plasmon, is looked for only where the plasmon lies under 5 eV.", "At 633 nm, by axis, ε is −3.1 + 18i along a, −4.2 + 19i along b and 1.1 + 34i along c. Depending on the polarisation, it reflects 56% along a, 57% along b and 61% along c, a contrast of 5 points.", "The absorption of a small sphere of it in water has no strong, clear peak between 0.5 and 5 eV, but rises to 37 μm² per μm³ by 5 eV. The sphere's plasmon needs ε₁ near −3.5 and a small ε₂.", "From 2.27 eV to 5.76 eV, ε₁ is negative for one polarisation and positive for another, and that is the widest of several such stretches. But to count as hyperbolic it has to be larger in size than ε₂ in both, and no such range is 0.05 eV wide. Within that stretch it comes nearest at 5.06 eV, where ε is −3.5 + 16i along a, −3.1 + 13i along b and 2.4 + 11i along c."]}, "run_times": {"this_property": ["r²SCAN single point with independent-particle optics (3 atoms, 1,125 k-points, 51 bands, k·p interpolation between the k-points): 53 s on 4 vCPUs (Intel Xeon)."]}}